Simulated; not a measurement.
{"formula": "Cu2MnSiS4", "space_group": "I-42m", "property": "electronic permittivity and Born charges", "method": {"name": "HSE06 perturbation theory, with the ions held, on the structure from r²SCAN, in its magnetic order and averaged over that order's domains", "program": "dft", "known_error": "In our tests of HSE06 on 15 magnetic insulators, beside four in which it gave no value or didn't finish, the electronic permittivity was typically 6% from the measured one, and no crystal's mean error was much over 10%, except in two compounds of Eu, whose values were 20 and 51% too high."}, "notes": ["The indices and the reflectance, at normal incidence, hold well below the gap and above the vibrations, and the polarisability is by Clausius and Mossotti's relation. A single permittivity is a mean over directions, and the single index and the reflectance follow from the mean electronic permittivity. The principal indices are listed lowest first, and the birefringence is their spread.", "Tensors have x along a and y in the plane of a and b, and a Born tensor is that of the atom at its site's listed position, with a row for each direction of the field.", "The structure's stability wasn't tested in HSE06.", "The remaining notes are on the crystal's structure and ground state.", "r²SCAN can choose the wrong magnetic order, or give one to a crystal that really has none."], "caution": "Some of these results are doubtful; see the notes after them.", "structure": {"cell": {"a": 5.349, "c": 10.263}, "sites": [["Cu", "4d", 0, 0.5, 0.25], ["Mn", "2a", 0, 0, 0], ["Si", "2b", 0, 0, 0.5], ["S", "8i", 0.2277, 0.2277, 0.3753]], "relaxed_in": "r²SCAN", "starting_structure": "a calculated one from the Alexandria database"}, "values": {"electronic_permittivity": 5.98, "refractive_index": 2.44, "principal_refractive_indices": [2.436, 2.436, 2.462], "birefringence": 0.026, "reflectance_below_the_gap": 0.176, "electronic_polarisability_Å3_per_formula_unit": 21.9, "electronic_permittivity_tensor": [[5.94, 0, 0], [0, 5.94, 0], [0, 0, 6.06]], "born_charges_e": [{"site": "Cu", "mean": 0.68, "tensor": [[0.68, -0.04, 0], [0.04, 0.68, 0], [0, 0, 0.68]]}, {"site": "Mn", "mean": 2.13, "tensor": [[2.35, 0, 0], [0, 2.35, 0], [0, 0, 1.67]]}, {"site": "Si", "mean": 3.0, "tensor": [[2.94, 0, 0], [0, 2.94, 0], [0, 0, 3.12]]}, {"site": "S", "mean": -1.62, "tensor": [[-1.66, -0.6, 0.16], [-0.6, -1.66, 0.16], [0.27, 0.27, -1.54]]}]}, "ground_state": {"method": "r²SCAN", "program": "dft", "energy_above_hull_meV_per_atom": 0, "magnetic_order": "antiferromagnetic"}, "notes_on_the_results": {"notes": ["Those differ slightly, which adds to the error of any difference between the runs, and can by itself fail a check.", "The field's first k-mesh was too coarse, so HSE06's response is from a finer one.", "The remaining notes are on the crystal's structure and ground state.", "Without a U, the gap in r²SCAN of a compound with moments on an open d shell can be several times too narrow."]}, "run_times": {"this_property": ["HSE06 single point (16 atoms, 25 k-points, spin-polarised): 34 s on 16 vCPUs (Intel Xeon).", "HSE06 DFPT permittivity and Born charges with their ground state (16 atoms, 25 k-points, spin-polarised): 24 min on 32 vCPUs (Intel Xeon).", "PBEsol+U single point (16 atoms, 50 k-points, spin-polarised): 22 s on 4 vCPUs (AMD EPYC).", "PBEsol+U single point (16 atoms, 144 k-points, spin-polarised): 16 s on 16 vCPUs (Intel Xeon).", "PBEsol+U single point with band energies, 2 runs (16 atoms, 144 k-points, spin-polarised): 17 s (bands at 5 k-points) and 36 s (bands at 77 k-points) on 16 vCPUs (Intel Xeon).", "PBEsol+U DFPT permittivity and Born charges with their ground state (16 atoms, 25 k-points, spin-polarised): 3.0 min on 16 vCPUs (Intel Xeon).", "PBEsol+U DFPT permittivity and Born charges with their ground state (16 atoms, 64 k-points, further k-points of its own for the field's response, spin-polarised): 70 s on 16 vCPUs (Intel Xeon).", "HSE06 DFPT permittivity and Born charges with their ground state (16 atoms, 64 k-points, further k-points of its own for the field's response, spin-polarised): 12 min on 32 vCPUs (Intel Xeon).", "Together these used 21 vCPU-hours."]}}